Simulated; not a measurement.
{"material": "Pt₂Ge on InGaAs₂(110)", "family": "semiconductors under one contact", "design": {"semiconductor": "InGaAs2", "face": "(110)", "contact": "Pt2Ge"}, "name": "Pt₂Ge on InGaAs₂(110)", "semiconductor": "InGaAs2", "semiconductor_face": "(110)", "contact": "Pt2Ge", "contact_structure": "Fe₂P type", "contact_space_group": "P-62m", "spin": "none, so any magnetic order is left out", "terminating_element": null, "segregated_element": null, "method": "Periodic cells of alternating semiconductor and contact, each with two interfaces and its own orientation of the contact, which takes the strain. The learned potential PET-MAD chose each cell's endings and arrangement. Our DFT code then relaxed all but the semiconductor's middle in r²SCAN (PAW, 480 eV). A barrier joins r²SCAN's Fermi level to the bulk's HSE06 band edges through the electrostatic potential in that middle, with spin–orbit coupling in the valence edge. It and the interface energy are means of the cell's two interfaces. The interface energy is against the bulk semiconductor and the strained contact, whose strain energy is the learned potential's, at the chemical potentials given, which are in the middle of any range that is left free, and against the pure element for any added atoms. That with no reservoir has each cell at the potentials that favour it least, of those that the two crystals allow with the difference between the two mixed elements held as given. A relaxation has settled once its forces are under 0.12 eV/Å and the next step promises under 0.03 eV, or once they are under 0.35 eV/Å and two steps have gained under 0.03 eV.", "check_against_measurements": {"summary": "The calculated electron barriers were compared with 84 published values, for cleanly laid metals and a few silicides on 16 semiconductors, and their difference between two semiconductors under one contact was 0.42 eV off (root mean square), or 0.38 eV without two partly finished cases. Diamond, SiC, GaN and ZnO were then set aside, as their barriers had been 0.6 to 1.2 eV off in separate checks of changing the contact, and on the other eleven it was 0.30 eV off, against 0.58 eV for predicting none, with barriers that were 0.16 eV too low on average, and nearly 0.4 eV on ZnS, ZnTe and CdTe. The difference between two contacts on one III–V crystal was worse than predicting none, and so was that between two nitrides or other such compounds on Si or Ge. On Ge, counting a later comparison, six of the seven contacts that were calculated under 0.35 eV measure 0.49 to 0.60. The ordered alloys, InAs, GaSb, AlSb, AlP, BP, BAs, BeTe, CdSe, the polar faces of CdS, compound contacts on any of these but Si and Ge, hole barriers, interface energies and the effect of changing the face are unchecked.", "properties": {"electron barrier": {"bar": "missed, with an error in a change of 0.42 eV, against a bar of 0.40 and 1.50 for predicting no change, once two partly finished cases are counted", "least_change_taken_as_resolved": "0.45 eV"}}, "failed": {"a barrier's change between two contacts on one III–V crystal": "an error in a change of 0.22 eV, against a bar of 0.40 and 0.17 for predicting no change", "a barrier's change between two nitrides or other such compounds on Si or Ge": "an error in a change of 0.36 eV, against a bar of 0.40 and 0.26 for predicting no change"}}, "notes": ["arsenic's chemical potential is against its layers as r²SCAN relaxed them, which lie much further apart than in grey arsenic", "every interface is clean and at 0 K; the search lets the outer 3 to 4 Å of each crystal mix, which for a reactive metal can take up most or all of the contact, as that may be only 11 Å thick", "the search is short and can miss the lowest arrangement, and the barriers have no image lowering or band bending", "the k-mesh is shifted to leave out the zone's centre, so states at a band's very edge aren't sampled; a negative barrier means that the Fermi level lies in the band, and its size is rough", "VASP supplied the band edges' small steps from the k-mesh to the true extrema, and the spin–orbit shift", "the two mixed elements' chemical potentials differ as the energies of formation of InAs and GaAs do, or as nearly as the contact allows", "InGaAs₂ is an ordered crystal, which stands for the alloy with equal parts"], "caution": "Some of these results are doubtful; see the notes after them.", "electron_barrier_eV": -0.08, "hole_barrier_eV": 0.6, "hse06_band_gap_eV": 0.52, "interface_energy_J_per_m2": 0.39, "interface_energy_with_no_reservoir_J_per_m2": 0.41, "values_are": "means over the cells", "cells_without_a_result": 0, "barrier_standard_error_eV": 0.1, "barrier_standard_error_is": "from the 0.14 eV by which such a contact's cells usually scatter", "chemical_potentials_against_the_elements_eV": {"In": -0.36, "Ga": -0.49, "As": -0.36, "Pt": -0.27, "Ge": -0.54}, "cells": [{"contact_face": "(10-10)", "contact_strains_percent": [6.3, -3.4], "area_angstrom2": 98.4, "formula": "As52Ga25Ge36In28Pt72", "electron_barrier_eV": -0.1, "hole_barrier_eV": 0.62, "interface_energy_J_per_m2": 0.46, "rough_electron_barriers_at_the_semiconductors_upper_and_lower_faces_from_the_field_in_its_middle_eV": [-0.04, -0.16], "k_mesh": [4, 2, 1], "largest_force_eV_per_angstrom": 0.074, "relaxation_settled": true, "thickest_mixed_layer_angstrom": 0.3, "contact_atoms": 108, "contact_atoms_over_3.6_angstrom_from_the_semiconductors": 79, "structure_from_the_learned_potential": {"lattice_angstrom": [[4.154, 5.92, 0.0], [-12.462, 5.92, 0.0], [-4.677, -0.73, 44.929]], "species": ["Pt", "Pt", "Ge", "Ge", "Pt", "Pt", "Ge", "Ge", "Pt", "Pt", "Pt", "Pt", "Ge", "Ge", "Ge", "Ge", "Pt", "Pt", "Pt", "Pt", "Pt", "Pt", "Pt", "Ga", "Pt", "As", "In", "In", "In", "As", "As", "As", "In", "As", "Ga", "Ga", "Ga", "As", "As", "Ga", "As", "As", "As", "As", "In", "As", "In", "In", "In", "Ga", "Ga", "Ga", "Ga", "As", "As", "As", "As", "As", "In", "As", "In", "As", "In", "As", "In", "Ga", "As", "Ga", "As", "Ga", "As", "Ga", "As", "As", "In", "As", "In", "As", "In", "As", "In", "Ga", "As", "Ga", "As", "Ga", "As", "Ga", "As", "As", "In", "As", "In", "As", "In", "As", "In", "Ga", "As", "Ga", "As", "Ga", "As", "Ga", "As", "As", "As", "As", "As", "In", "In", "In", "In", "Ga", "As", "Ga", "Ga", "Ga", "As", "As", "As", "As", "In", "In", "As", "As", "As", "In", "In", "Pt", "Pt", "Pt", "Pt", "Pt", "Pt", "Pt", "Pt", "Ge", "Ge", "Ge", "Ge", "Ge", "Pt", "Ge", "Pt", "Ge", "Pt", "Pt", "Pt", "Ge", "Pt", "Pt", "Pt", "Pt", "Pt", "Pt", "Pt", "Ge", "Ge", "Ge", "Ge", "Pt", "Pt", "Pt", "Pt", "Pt", "Pt", "Pt", "Pt", "Ge", "Ge", "Ge", "Ge", "Pt", "Pt", "Pt", "Pt", "Pt", "Pt", "Pt", "Pt", "Ge", "Ge", "Ge", "Ge", "Pt", "Pt", "Pt", "Pt", "Pt", "Pt", "Pt", "Pt", "Ge", "Ge", "Ge", "Ge", "Pt", "Pt", "Pt", "Pt", "Pt", "Pt", "Pt", "Pt", "Ge", "Ge", "Ge", "Ge", "Pt", "Pt", "Pt", "Pt"], "cartesian_positions_angstrom": [[2.746, 4.835, -17.888], [0.758, 2.127, -17.94], [0.752, 6.54, -17.784], [-7.406, 7.363, -18.317], [-2.013, 6.351, -17.635], [-6.918, 10.185, -18.285], [-8.645, 3.964, -17.744], [-1.312, 3.672, -17.548], [-3.867, 3.458, -17.478], [-6.406, 4.959, -17.624], [-9.235, 6.313, -17.041], [-5.598, 7.899, -16.802], [-4.192, 5.836, -16.554], [-9.888, 8.764, -16.476], [-11.794, 5.866, -16.58], [-1.924, 8.516, -16.53], [-1.381, 1.236, -16.252], [-0.011, 7.289, -15.479], [-2.355, 4.675, -15.268], [0.257, 3.378, -15.32], [-3.75, 9.549, -15.249], [-6.07, 5.961, -14.876], [-8.283, 7.826, -14.868], [2.133, 5.117, -15.002], [-6.253, 10.974, -14.76], [-0.392, 5.38, -13.979], [-2.12, 2.365, -13.921], [-5.709, 8.387, -13.839], [-10.807, 7.638, -13.82], [-8.172, 5.57, -13.712], [-8.33, 10.174, -13.692], [-4.245, 4.843, -13.583], [-1.679, 8.621, -13.698], [-2.013, 1.234, -11.552], [-8.336, 11.481, -11.416], [-4.116, 5.984, -11.376], [-0.06, 5.987, -11.439], [-6.102, 7.45, -11.383], [-2.085, 7.39, -11.422], [-8.22, 6.104, -11.274], [-10.507, 7.102, -11.307], [-4.087, 4.563, -9.355], [-0.035, 4.553, -9.419], [-8.247, 4.629, -9.303], [-2.068, 2.899, -9.456], [-8.368, 10.358, -9.256], [-10.477, 8.832, -9.336], [-2.034, 8.951, -9.319], [-6.166, 8.96, -9.284], [-0.008, 5.912, -7.286], [-4.121, 5.915, -7.26], [-8.342, 11.831, -7.251], [-8.287, 5.962, -7.228], [-2.088, 1.37, -7.314], [-2.062, 7.297, -7.285], [-6.19, 7.293, -7.266], [-10.414, 7.26, -7.256], [-8.308, 4.557, -5.193], [-6.231, 8.88, -5.193], [-4.154, 4.557, -5.193], [-6.231, 2.96, -5.193], [-8.308, 10.478, -5.193], [-10.385, 8.88, -5.193], [0.0, 4.557, -5.193], [-2.077, 2.96, -5.193], [-8.308, 5.92, -3.116], [-6.231, 7.283, -3.116], [-4.154, 5.92, -3.116], [-2.077, 7.283, -3.116], [-12.462, 5.92, -3.116], [-10.385, 7.283, -3.116], [0.0, 5.92, -3.116], [-2.077, 1.363, -3.116], [-8.308, 4.557, -1.038], [-6.231, 8.88, -1.038], [-4.154, 4.557, -1.038], [-6.231, 2.96, -1.038], [-8.308, 10.478, -1.038], [-10.385, 8.88, -1.038], [0.0, 4.557, -1.038], [-2.077, 2.96, -1.038], [-8.308, 5.92, 1.038], [-6.231, 7.283, 1.038], [-4.154, 5.92, 1.038], [-2.077, 7.283, 1.038], [-12.462, 5.92, 1.038], [-10.385, 7.283, 1.038], [0.0, 5.92, 1.038], [-2.077, 1.363, 1.038], [-8.308, 4.557, 3.116], [-6.231, 8.88, 3.116], [-4.154, 4.557, 3.116], [-2.077, 8.88, 3.116], [-8.308, 10.478, 3.116], [-10.385, 8.88, 3.116], [0.0, 4.557, 3.116], [-2.077, 2.96, 3.116], [-8.308, 5.92, 5.193], [-6.231, 7.283, 5.193], [-4.154, 5.92, 5.193], [-2.077, 7.283, 5.193], [-12.462, 5.92, 5.193], [-10.385, 7.283, 5.193], [0.0, 5.92, 5.193], [-2.077, 1.363, 5.193], [-4.147, 4.478, 7.235], [-8.287, 4.53, 7.218], [-8.327, 10.464, 7.26], [0.001, 4.599, 7.302], [-6.223, 8.922, 7.217], [-2.036, 2.963, 7.265], [-10.419, 8.899, 7.269], [-2.088, 8.81, 7.349], [-4.101, 5.853, 9.249], [-6.211, 7.158, 9.148], [-8.337, 5.902, 9.246], [-8.333, 11.907, 9.243], [-0.024, 5.956, 9.398], [-2.11, 1.413, 9.381], [-10.384, 7.305, 9.352], [-2.096, 7.304, 9.541], [-8.278, 4.536, 11.285], [-5.704, 8.276, 11.384], [-1.726, 2.601, 11.688], [0.016, 4.68, 11.566], [-4.27, 5.025, 11.768], [-8.361, 11.033, 11.64], [-10.415, 7.998, 11.885], [-1.997, 7.828, 12.216], [-2.019, 5.22, 13.052], [-6.407, 4.697, 12.978], [-10.249, 5.319, 12.824], [-7.92, 8.932, 12.797], [2.093, 4.466, 13.114], [-4.308, 6.949, 13.306], [-0.064, 1.042, 13.226], [-4.021, 3.09, 13.326], [-8.028, 6.504, 13.265], [-1.929, 2.088, 14.454], [-5.526, 8.981, 14.102], [0.098, 5.122, 14.368], [-1.512, 8.912, 15.428], [-1.625, 4.056, 15.809], [-3.396, 5.727, 15.382], [-8.659, 5.055, 15.202], [-9.222, 9.381, 15.194], [-7.285, 7.874, 15.34], [0.253, 7.184, 15.629], [-5.824, 5.417, 15.647], [-11.033, 6.195, 15.221], [0.867, 2.788, 15.321], [-3.836, 8.166, 15.809], [3.034, 5.915, 15.616], [-9.484, 7.258, 16.95], [-3.978, 3.628, 17.277], [-7.35, 10.314, 16.947], [-1.944, 6.483, 17.317], [-7.027, 6.828, 17.488], [-1.67, 2.891, 18.034], [-4.94, 9.924, 17.44], [0.38, 5.777, 17.683], [0.246, 1.378, 17.65], [-2.559, 9.327, 17.978], [2.207, 4.115, 17.509], [-4.67, 6.346, 18.054], [-9.897, 5.574, 19.196], [-0.372, 7.686, 19.434], [-7.751, 8.504, 19.186], [-2.459, 4.684, 19.614], [-10.27, 8.207, 19.246], [-4.943, 4.3, 19.591], [-8.28, 10.994, 19.208], [-2.856, 7.303, 19.564], [0.218, 3.952, 19.518], [-7.036, 5.731, 19.661], [2.186, 6.568, 19.164], [-4.924, 8.738, 19.608], [0.361, 1.288, 20.61], [-2.516, 9.274, 21.266], [2.564, 4.299, 21.149], [-4.566, 6.314, 21.221], [-1.285, 3.277, 21.497], [-8.741, 4.799, 21.315], [0.657, 6.111, 21.124], [-6.656, 7.767, 21.313], [-9.308, 7.447, 21.489], [-3.83, 3.329, 21.7], [-7.146, 10.36, 21.476], [-1.744, 6.415, 21.698], [0.404, 4.352, 22.968], [-6.817, 5.708, 22.9], [2.466, 6.983, 22.505], [-4.763, 8.586, 22.916], [-9.677, 9.725, 23.583], [-4.542, 5.098, 23.366], [-11.366, 6.645, 22.826], [-2.4, 8.076, 23.431], [-2.236, 4.509, 23.707], [-9.398, 5.381, 23.695], [-0.061, 7.455, 23.764], [-7.519, 8.409, 23.595], [-0.03, 2.046, 24.543], [-3.137, 9.725, 25.146], [2.046, 5.831, 25.108], [-5.118, 6.846, 25.178], [-0.347, 5.25, 25.206], [-7.691, 6.438, 25.229], [-2.385, 2.448, 25.165], [-5.723, 9.346, 25.247], [-2.247, 6.882, 25.625], [-9.77, 7.798, 25.23], [-4.474, 3.918, 25.589], [-7.768, 10.977, 24.668]]}, "structure_relaxed_in_r2scan": {"lattice_angstrom": [[4.154, 5.92, 0.0], [-12.462, 5.92, 0.0], [-4.681, -0.731, 44.918]], "species": ["Pt", "Pt", "Ge", "Ge", "Pt", "Pt", "Ge", "Ge", "Pt", "Pt", "Pt", "Pt", "Ge", "Ge", "Ge", "Ge", "Pt", "Pt", "Pt", "Pt", "Pt", "Pt", "Pt", "Ga", "Pt", "As", "In", "In", "In", "As", "As", "As", "In", "As", "Ga", "Ga", "Ga", "As", "As", "Ga", "As", "As", "As", "As", "In", "As", "In", "In", "In", "Ga", "Ga", "Ga", "Ga", "As", "As", "As", "As", "As", "In", "As", "In", "As", "In", "As", "In", "Ga", "As", "Ga", "As", "Ga", "As", "Ga", "As", "As", "In", "As", "In", "As", "In", "As", "In", "Ga", "As", "Ga", "As", "Ga", "As", "Ga", "As", "As", "In", "As", "In", "As", "In", "As", "In", "Ga", "As", "Ga", "As", "Ga", "As", "Ga", "As", "As", "As", "As", "As", "In", "In", "In", "In", "Ga", "As", "Ga", "Ga", "Ga", "As", "As", "As", "As", "In", "In", "As", "As", "As", "In", "In", "Pt", "Pt", "Pt", "Pt", "Pt", "Pt", "Pt", "Pt", "Ge", "Ge", "Ge", "Ge", "Ge", "Pt", "Ge", "Pt", "Ge", "Pt", "Pt", "Pt", "Ge", "Pt", "Pt", "Pt", "Pt", "Pt", "Pt", "Pt", "Ge", "Ge", "Ge", "Ge", "Pt", "Pt", "Pt", "Pt", "Pt", "Pt", "Pt", "Pt", "Ge", "Ge", "Ge", "Ge", "Pt", "Pt", "Pt", "Pt", "Pt", "Pt", "Pt", "Pt", "Ge", "Ge", "Ge", "Ge", "Pt", "Pt", "Pt", "Pt", "Pt", "Pt", "Pt", "Pt", "Ge", "Ge", "Ge", "Ge", "Pt", "Pt", "Pt", "Pt", "Pt", "Pt", "Pt", "Pt", "Ge", "Ge", "Ge", "Ge", "Pt", "Pt", "Pt", "Pt"], "cartesian_positions_angstrom": [[2.767, 4.882, -17.865], [0.748, 2.2, -17.935], [0.764, 6.562, -17.795], [-7.383, 7.342, -18.284], [-1.978, 6.289, -17.624], [-6.889, 10.144, -18.23], [-8.613, 4.003, -17.779], [-1.364, 3.634, -17.587], [-3.932, 3.422, -17.447], [-6.41, 4.976, -17.622], [-9.239, 6.335, -17.035], [-5.524, 7.905, -16.847], [-4.178, 5.808, -16.598], [-9.848, 8.766, -16.522], [-11.777, 5.912, -16.594], [-1.953, 8.462, -16.514], [-1.374, 1.293, -16.267], [0.004, 7.221, -15.444], [-2.406, 4.657, -15.218], [0.226, 3.407, -15.284], [-3.728, 9.528, -15.221], [-6.102, 5.977, -14.949], [-8.346, 7.839, -14.832], [2.127, 5.131, -15.037], [-6.255, 10.982, -14.755], [-0.432, 5.35, -13.94], [-2.158, 2.325, -13.919], [-5.756, 8.387, -13.887], [-10.841, 7.632, -13.823], [-8.177, 5.568, -13.714], [-8.336, 10.169, -13.705], [-4.3, 4.887, -13.597], [-1.652, 8.603, -13.686], [-2.028, 1.235, -11.529], [-8.339, 11.489, -11.417], [-4.132, 5.995, -11.381], [-0.054, 5.955, -11.441], [-6.108, 7.475, -11.39], [-2.075, 7.372, -11.412], [-8.211, 6.116, -11.304], [-10.51, 7.113, -11.3], [-4.091, 4.573, -9.357], [-0.034, 4.55, -9.39], [-8.248, 4.641, -9.319], [-2.071, 2.9, -9.447], [-8.365, 10.357, -9.25], [-10.477, 8.827, -9.326], [-2.038, 8.953, -9.334], [-6.162, 8.962, -9.28], [-0.012, 5.914, -7.284], [-4.118, 5.914, -7.265], [-8.341, 11.828, -7.256], [-8.284, 5.956, -7.239], [-2.089, 1.368, -7.306], [-2.064, 7.305, -7.286], [-6.187, 7.294, -7.265], [-10.409, 7.254, -7.248], [-8.308, 4.557, -5.193], [-6.231, 8.88, -5.193], [-4.154, 4.557, -5.193], [-6.231, 2.96, -5.193], [-8.308, 10.478, -5.193], [-10.385, 8.88, -5.193], [0.0, 4.557, -5.193], [-2.077, 2.96, -5.193], [-8.308, 5.92, -3.116], [-6.231, 7.283, -3.116], [-4.154, 5.92, -3.116], [-2.077, 7.283, -3.116], [-12.462, 5.92, -3.116], [-10.385, 7.283, -3.116], [0.0, 5.92, -3.116], [-2.077, 1.363, -3.116], [-8.308, 4.557, -1.038], [-6.231, 8.88, -1.038], [-4.154, 4.557, -1.038], [-6.231, 2.96, -1.038], [-8.308, 10.478, -1.038], [-10.385, 8.88, -1.038], [0.0, 4.557, -1.038], [-2.077, 2.96, -1.038], [-8.308, 5.92, 1.038], [-6.231, 7.283, 1.038], [-4.154, 5.92, 1.038], [-2.077, 7.283, 1.038], [-12.462, 5.92, 1.038], [-10.385, 7.283, 1.038], [0.0, 5.92, 1.038], [-2.077, 1.363, 1.038], [-8.308, 4.557, 3.116], [-6.231, 8.88, 3.116], [-4.154, 4.557, 3.116], [-2.077, 8.88, 3.116], [-8.308, 10.478, 3.116], [-10.385, 8.88, 3.116], [0.0, 4.557, 3.116], [-2.077, 2.96, 3.116], [-8.308, 5.92, 5.193], [-6.231, 7.283, 5.193], [-4.154, 5.92, 5.193], [-2.077, 7.283, 5.193], [-12.462, 5.92, 5.193], [-10.385, 7.283, 5.193], [0.0, 5.92, 5.193], [-2.077, 1.363, 5.193], [-4.14, 4.481, 7.225], [-8.274, 4.54, 7.219], [-8.315, 10.462, 7.246], [0.018, 4.608, 7.292], [-6.209, 8.92, 7.233], [-2.021, 2.974, 7.265], [-10.405, 8.892, 7.277], [-2.081, 8.811, 7.353], [-4.085, 5.864, 9.244], [-6.21, 7.146, 9.141], [-8.349, 5.906, 9.263], [-8.303, 11.881, 9.25], [-0.016, 5.975, 9.387], [-2.078, 1.401, 9.353], [-10.388, 7.313, 9.354], [-2.089, 7.325, 9.538], [-8.285, 4.487, 11.26], [-5.641, 8.188, 11.41], [-1.674, 2.546, 11.674], [0.073, 4.643, 11.498], [-4.228, 5.021, 11.719], [-8.342, 10.961, 11.605], [-10.362, 7.919, 11.945], [-1.992, 7.822, 12.261], [-1.97, 5.162, 12.889], [-6.379, 4.682, 12.862], [-10.218, 5.258, 12.8], [-7.891, 8.869, 12.774], [2.068, 4.457, 13.048], [-4.263, 6.855, 13.358], [-0.06, 0.957, 13.213], [-3.969, 3.102, 13.274], [-8.018, 6.423, 13.406], [-1.916, 2.102, 14.426], [-5.541, 8.962, 14.098], [0.061, 5.124, 14.322], [-1.509, 8.948, 15.413], [-1.717, 4.116, 15.751], [-3.609, 5.708, 15.577], [-8.96, 5.104, 15.359], [-9.31, 9.448, 15.186], [-7.374, 7.963, 15.355], [0.233, 7.192, 15.545], [-6.094, 5.437, 15.537], [-11.099, 6.307, 15.289], [0.797, 2.819, 15.3], [-3.832, 8.218, 15.75], [3.02, 5.969, 15.643], [-9.47, 7.328, 17.075], [-3.948, 3.526, 17.295], [-7.287, 10.319, 16.959], [-1.882, 6.51, 17.274], [-7.033, 6.854, 17.482], [-1.64, 2.877, 18.01], [-4.894, 9.897, 17.527], [0.432, 5.834, 17.639], [0.261, 1.384, 17.67], [-2.544, 9.315, 17.953], [2.208, 4.144, 17.506], [-4.67, 6.319, 17.925], [-9.856, 5.578, 19.251], [-0.37, 7.691, 19.466], [-7.705, 8.512, 19.223], [-2.444, 4.718, 19.56], [-10.253, 8.284, 19.304], [-4.926, 4.294, 19.544], [-8.292, 10.966, 19.169], [-2.852, 7.277, 19.491], [0.213, 3.939, 19.534], [-6.99, 5.723, 19.65], [2.174, 6.557, 19.201], [-4.9, 8.675, 19.642], [0.402, 1.213, 20.558], [-2.528, 9.253, 21.222], [2.534, 4.372, 21.165], [-4.585, 6.289, 21.197], [-1.346, 3.352, 21.468], [-8.746, 4.779, 21.314], [0.656, 6.191, 21.212], [-6.673, 7.724, 21.34], [-9.339, 7.515, 21.517], [-3.889, 3.424, 21.692], [-7.161, 10.311, 21.481], [-1.793, 6.45, 21.651], [0.41, 4.314, 22.981], [-6.842, 5.662, 22.896], [2.558, 7.033, 22.505], [-4.756, 8.571, 22.913], [-9.675, 9.697, 23.569], [-4.537, 5.191, 23.401], [-11.398, 6.669, 22.825], [-2.35, 8.121, 23.409], [-2.243, 4.552, 23.643], [-9.443, 5.378, 23.657], [-0.012, 7.436, 23.669], [-7.527, 8.372, 23.609], [-0.014, 2.027, 24.598], [-3.149, 9.667, 25.159], [1.999, 5.863, 25.132], [-5.14, 6.879, 25.191], [-0.337, 5.175, 25.197], [-7.698, 6.371, 25.22], [-2.392, 2.479, 25.127], [-5.758, 9.37, 25.224], [-2.205, 6.816, 25.542], [-9.736, 7.773, 25.255], [-4.454, 3.931, 25.575], [-7.805, 10.956, 24.651]]}}, {"contact_face": "(10-10)", "contact_strains_percent": [6.3, -3.4], "area_angstrom2": 98.4, "formula": "As52Ga24Ge32In28Pt65", "electron_barrier_eV": -0.06, "hole_barrier_eV": 0.58, "interface_energy_J_per_m2": 0.32, "rough_electron_barriers_at_the_semiconductors_upper_and_lower_faces_from_the_field_in_its_middle_eV": [0.02, -0.15], "k_mesh": [4, 2, 1], "largest_force_eV_per_angstrom": 0.105, "relaxation_settled": true, "thickest_mixed_layer_angstrom": 0.0, "contact_atoms": 97, "contact_atoms_over_3.6_angstrom_from_the_semiconductors": 67, "structure_from_the_learned_potential": {"lattice_angstrom": [[4.154, 5.92, 0.0], [-12.462, 5.92, 0.0], [-0.193, -2.95, 43.065]], "species": ["Pt", "Ge", "Pt", "Ge", "Pt", "Ge", "Pt", "Pt", "Pt", "Pt", "Pt", "Ge", "Ge", "Ge", "Ge", "Ge", "Pt", "Pt", "Pt", "Pt", "Pt", "Pt", "Pt", "Pt", "Pt", "In", "In", "As", "In", "As", "As", "In", "As", "As", "As", "Ga", "Ga", "As", "Ga", "As", "Ga", "As", "As", "As", "In", "As", "In", "In", "In", "Ga", "Ga", "Ga", "Ga", "As", "As", "As", "As", "As", "In", "As", "In", "As", "In", "As", "In", "Ga", "As", "Ga", "As", "Ga", "As", "Ga", "As", "As", "In", "As", "In", "As", "In", "As", "In", "Ga", "As", "Ga", "As", "Ga", "As", "Ga", "As", "As", "In", "As", "In", "As", "In", "As", "In", "Ga", "As", "Ga", "As", "Ga", "As", "Ga", "As", "As", "As", "As", "As", "In", "In", "In", "In", "Ga", "Ga", "Ga", "Ga", "As", "As", "As", "As", "As", "As", "As", "In", "As", "In", "In", "In", "Pt", "Pt", "Pt", "Pt", "Pt", "Pt", "Pt", "Pt", "Ge", "Ge", "Ge", "Ge", "Pt", "Pt", "Pt", "Pt", "Ge", "Ge", "Ge", "Ge", "Pt", "Pt", "Pt", "Pt", "Pt", "Pt", "Pt", "Pt", "Ge", "Ge", "Ge", "Ge", "Pt", "Pt", "Pt", "Pt", "Pt", "Pt", "Pt", "Pt", "Ge", "Ge", "Ge", "Ge", "Pt", "Pt", "Pt", "Pt", "Pt", "Pt", "Pt", "Pt", "Pt", "Pt", "Pt", "Pt", "Ge", "Ge", "Ge", "Ge", "Pt", "Pt", "Pt", "Pt", "Ge", "Ge", "Ge", "Ge", "Pt", "Pt", "Pt", "Pt"], "cartesian_positions_angstrom": [[-5.607, 6.384, -17.9], [-7.882, 11.424, -18.009], [-3.492, 9.129, -17.418], [-3.153, 6.699, -17.7], [0.203, 2.13, -17.73], [-5.312, 3.904, -17.478], [-8.465, 7.357, -17.745], [-1.02, 5.611, -17.828], [-3.524, 2.268, -17.89], [2.012, 5.674, -17.671], [-6.347, 9.509, -17.512], [-10.128, 9.194, -17.456], [-1.695, 3.47, -16.854], [-8.805, 5.216, -16.585], [-6.724, 7.383, -15.914], [0.203, 6.621, -15.92], [-0.043, 0.327, -15.705], [-6.339, 4.899, -15.357], [-4.265, 7.086, -15.445], [-8.429, 9.096, -15.418], [-3.943, 3.143, -15.234], [-1.944, 5.443, -15.11], [-0.104, 2.962, -15.015], [1.815, 5.076, -14.858], [-6.155, 10.916, -14.693], [-10.299, 7.637, -14.259], [-2.132, 8.165, -14.189], [-4.112, 5.178, -13.878], [-2.116, 1.764, -13.842], [-8.451, 10.765, -13.609], [-8.1, 4.748, -13.562], [-5.581, 8.533, -13.56], [-0.173, 4.754, -13.474], [-10.393, 7.293, -11.575], [-2.061, 7.384, -11.573], [-8.296, 5.973, -11.411], [-4.109, 5.987, -11.386], [-6.203, 7.316, -11.376], [-8.283, 11.823, -11.262], [-2.106, 1.254, -11.318], [-0.091, 5.918, -11.231], [-4.153, 4.566, -9.371], [-8.27, 4.606, -9.345], [-8.295, 10.411, -9.285], [-10.389, 8.841, -9.43], [-0.018, 4.499, -9.262], [-2.082, 8.898, -9.418], [-2.109, 2.964, -9.324], [-6.16, 8.919, -9.308], [-4.141, 5.928, -7.264], [-8.302, 5.937, -7.252], [-8.308, 11.843, -7.246], [-0.011, 5.929, -7.233], [-2.073, 7.309, -7.313], [-10.388, 7.29, -7.301], [-2.086, 1.352, -7.268], [-6.213, 7.286, -7.267], [-8.308, 4.557, -5.193], [-6.231, 8.88, -5.193], [-4.154, 4.557, -5.193], [-6.231, 2.96, -5.193], [-8.308, 10.478, -5.193], [-10.385, 8.88, -5.193], [0.0, 4.557, -5.193], [-2.077, 2.96, -5.193], [-8.308, 5.92, -3.116], [-6.231, 7.283, -3.116], [-4.154, 5.92, -3.116], [-2.077, 7.283, -3.116], [-12.462, 5.92, -3.116], [-10.385, 7.283, -3.116], [0.0, 5.92, -3.116], [-2.077, 1.363, -3.116], [-8.308, 4.557, -1.038], [-6.231, 8.88, -1.038], [-4.154, 4.557, -1.038], [-6.231, 2.96, -1.038], [-8.308, 10.478, -1.038], [-10.385, 8.88, -1.038], [0.0, 4.557, -1.038], [-2.077, 2.96, -1.038], [-8.308, 5.92, 1.038], [-6.231, 7.283, 1.038], [-4.154, 5.92, 1.038], [-2.077, 7.283, 1.038], [-12.462, 5.92, 1.038], [-10.385, 7.283, 1.038], [0.0, 5.92, 1.038], [-2.077, 1.363, 1.038], [-8.308, 4.557, 3.116], [-6.231, 8.88, 3.116], [-4.154, 4.557, 3.116], [-2.077, 8.88, 3.116], [-8.308, 10.478, 3.116], [-10.385, 8.88, 3.116], [0.0, 4.557, 3.116], [-2.077, 2.96, 3.116], [-8.308, 5.92, 5.193], [-6.231, 7.283, 5.193], [-4.154, 5.92, 5.193], [-2.077, 7.283, 5.193], [-12.462, 5.92, 5.193], [-10.385, 7.283, 5.193], [0.0, 5.92, 5.193], [-2.077, 1.363, 5.193], [-8.305, 4.476, 7.205], [-4.169, 4.552, 7.244], [-8.334, 10.476, 7.259], [0.029, 4.564, 7.297], [-2.079, 2.998, 7.27], [-2.053, 8.858, 7.275], [-10.383, 8.864, 7.272], [-6.268, 8.861, 7.312], [-8.213, 5.868, 9.19], [0.087, 6.026, 9.3], [-8.414, 11.904, 9.268], [-4.205, 5.822, 9.356], [-10.374, 7.144, 9.25], [-2.11, 7.194, 9.311], [-6.208, 7.28, 9.424], [-2.073, 1.554, 9.454], [-4.268, 4.516, 11.488], [-8.605, 10.651, 11.389], [-8.19, 4.805, 11.56], [-10.13, 8.42, 11.468], [0.22, 5.3, 11.856], [-2.014, 8.012, 11.766], [-2.169, 2.466, 12.014], [-6.38, 7.872, 12.034], [-2.153, 5.149, 12.722], [-6.375, 10.493, 12.404], [2.307, 5.874, 13.101], [-6.185, 5.231, 13.156], [-4.109, 8.87, 13.281], [0.198, 3.241, 13.152], [-8.596, 6.731, 13.004], [-0.127, 7.192, 13.488], [-3.94, 6.46, 13.857], [-8.158, 10.772, 14.112], [-10.41, 7.883, 14.212], [-5.528, 3.211, 14.528], [-3.085, 3.332, 14.99], [-7.971, 8.513, 15.078], [-10.072, 5.468, 15.098], [-1.956, 5.825, 15.431], [1.592, 6.84, 15.372], [-7.442, 5.952, 15.308], [-5.465, 8.93, 15.464], [-0.436, 3.887, 15.482], [-0.008, 1.09, 15.365], [2.137, 4.102, 15.476], [-4.981, 5.373, 15.848], [-3.102, 8.26, 15.98], [-4.388, 10.488, 17.159], [-1.523, 2.467, 17.225], [-6.544, 7.409, 17.184], [0.459, 5.557, 17.161], [-10.742, 5.875, 17.435], [-3.57, 4.028, 17.466], [-8.651, 8.837, 17.454], [-1.589, 7.062, 17.588], [-6.067, 3.944, 18.047], [1.329, 2.457, 17.587], [-4.074, 6.859, 18.201], [3.38, 5.439, 17.602], [-8.762, 6.68, 18.987], [-1.704, 4.881, 18.904], [-6.695, 9.648, 18.945], [-3.779, 1.938, 18.844], [-4.224, 9.109, 19.256], [-1.442, 1.213, 19.345], [-6.305, 6.122, 19.365], [0.656, 4.27, 19.348], [-2.143, 7.912, 20.07], [-11.536, 6.522, 19.726], [-4.244, 4.736, 20.042], [-9.483, 9.437, 19.763], [-6.514, 4.648, 21.632], [0.726, 2.893, 21.417], [-4.464, 7.573, 21.59], [2.973, 5.82, 21.433], [-9.177, 4.631, 21.144], [-2.226, 2.882, 20.984], [-7.187, 7.699, 21.163], [0.082, 6.091, 21.038], [-4.688, 2.826, 21.718], [-9.713, 7.199, 21.352], [-2.477, 5.769, 21.342], [-7.516, 10.248, 21.3], [-2.226, 7.354, 23.3], [-11.451, 6.623, 23.268], [-4.144, 4.832, 23.223], [-9.304, 9.263, 22.936], [-3.825, 9.344, 23.2], [-1.069, 1.9, 22.942], [-6.032, 6.51, 23.175], [1.228, 4.876, 22.941], [-3.557, 1.778, 23.634], [-8.625, 6.491, 23.51], [-1.258, 4.496, 23.059], [-6.521, 9.671, 23.497]]}, "structure_relaxed_in_r2scan": {"lattice_angstrom": [[4.154, 5.92, 0.0], [-12.462, 5.92, 0.0], [-0.043, -3.162, 43.01]], "species": ["Pt", "Ge", "Pt", "Ge", "Pt", "Ge", "Pt", "Pt", "Pt", "Pt", "Pt", "Ge", "Ge", "Ge", "Ge", "Ge", "Pt", "Pt", "Pt", "Pt", "Pt", "Pt", "Pt", "Pt", "Pt", "In", "In", "As", "In", "As", "As", "In", "As", "As", "As", "Ga", "Ga", "As", "Ga", "As", "Ga", "As", "As", "As", "In", "As", "In", "In", "In", "Ga", "Ga", "Ga", "Ga", "As", "As", "As", "As", "As", "In", "As", "In", "As", "In", "As", "In", "Ga", "As", "Ga", "As", "Ga", "As", "Ga", "As", "As", "In", "As", "In", "As", "In", "As", "In", "Ga", "As", "Ga", "As", "Ga", "As", "Ga", "As", "As", "In", "As", "In", "As", "In", "As", "In", "Ga", "As", "Ga", "As", "Ga", "As", "Ga", "As", "As", "As", "As", "As", "In", "In", "In", "In", "Ga", "Ga", "Ga", "Ga", "As", "As", "As", "As", "As", "As", "As", "In", "As", "In", "In", "In", "Pt", "Pt", "Pt", "Pt", "Pt", "Pt", "Pt", "Pt", "Ge", "Ge", "Ge", "Ge", "Pt", "Pt", "Pt", "Pt", "Ge", "Ge", "Ge", "Ge", "Pt", "Pt", "Pt", "Pt", "Pt", "Pt", "Pt", "Pt", "Ge", "Ge", "Ge", "Ge", "Pt", "Pt", "Pt", "Pt", "Pt", "Pt", "Pt", "Pt", "Ge", "Ge", "Ge", "Ge", "Pt", "Pt", "Pt", "Pt", "Pt", "Pt", "Pt", "Pt", "Pt", "Pt", "Pt", "Pt", "Ge", "Ge", "Ge", "Ge", "Pt", "Pt", "Pt", "Pt", "Ge", "Ge", "Ge", "Ge", "Pt", "Pt", "Pt", "Pt"], "cartesian_positions_angstrom": [[-5.577, 6.788, -18.079], [-8.137, 11.404, -17.952], [-3.631, 9.09, -17.034], [-3.104, 6.941, -18.097], [0.131, 2.109, -17.783], [-5.561, 4.144, -17.552], [-8.649, 7.495, -17.599], [-1.139, 5.601, -17.78], [-3.774, 2.374, -17.805], [1.775, 5.669, -17.713], [-6.549, 9.529, -17.524], [-10.361, 9.26, -17.058], [-1.792, 3.431, -16.839], [-9.033, 5.249, -16.794], [-6.781, 7.124, -15.938], [0.162, 6.611, -15.897], [0.032, 0.387, -15.633], [-6.236, 4.75, -15.174], [-4.29, 6.832, -15.458], [-8.299, 8.958, -15.234], [-3.846, 3.109, -15.15], [-1.86, 5.33, -15.014], [0.051, 2.99, -15.068], [1.898, 5.081, -14.913], [-6.16, 10.782, -14.753], [-10.241, 7.509, -14.179], [-2.128, 8.036, -14.316], [-4.045, 5.074, -13.758], [-1.959, 1.736, -13.89], [-8.453, 10.744, -13.585], [-8.146, 4.696, -13.56], [-5.56, 8.405, -13.67], [-0.037, 4.743, -13.458], [-10.374, 7.272, -11.503], [-2.03, 7.382, -11.597], [-8.29, 5.926, -11.408], [-4.06, 5.984, -11.343], [-6.178, 7.272, -11.411], [-8.27, 11.823, -11.252], [-2.06, 1.305, -11.328], [-0.034, 5.959, -11.235], [-4.133, 4.561, -9.34], [-8.252, 4.583, -9.334], [-8.276, 10.409, -9.274], [-10.374, 8.855, -9.408], [0.02, 4.536, -9.259], [-2.057, 8.877, -9.439], [-2.068, 2.988, -9.326], [-6.15, 8.894, -9.355], [-4.134, 5.931, -7.26], [-8.29, 5.926, -7.258], [-8.294, 11.842, -7.248], [0.003, 5.939, -7.23], [-2.061, 7.312, -7.311], [-10.372, 7.287, -7.295], [-2.065, 1.362, -7.273], [-6.208, 7.29, -7.279], [-8.308, 4.557, -5.193], [-6.231, 8.88, -5.193], [-4.154, 4.557, -5.193], [-6.231, 2.96, -5.193], [-8.308, 10.478, -5.193], [-10.385, 8.88, -5.193], [0.0, 4.557, -5.193], [-2.077, 2.96, -5.193], [-8.308, 5.92, -3.116], [-6.231, 7.283, -3.116], [-4.154, 5.92, -3.116], [-2.077, 7.283, -3.116], [-12.462, 5.92, -3.116], [-10.385, 7.283, -3.116], [0.0, 5.92, -3.116], [-2.077, 1.363, -3.116], [-8.308, 4.557, -1.038], [-6.231, 8.88, -1.038], [-4.154, 4.557, -1.038], [-6.231, 2.96, -1.038], [-8.308, 10.478, -1.038], [-10.385, 8.88, -1.038], [0.0, 4.557, -1.038], [-2.077, 2.96, -1.038], [-8.308, 5.92, 1.038], [-6.231, 7.283, 1.038], [-4.154, 5.92, 1.038], [-2.077, 7.283, 1.038], [-12.462, 5.92, 1.038], [-10.385, 7.283, 1.038], [0.0, 5.92, 1.038], [-2.077, 1.363, 1.038], [-8.308, 4.557, 3.116], [-6.231, 8.88, 3.116], [-4.154, 4.557, 3.116], [-2.077, 8.88, 3.116], [-8.308, 10.478, 3.116], [-10.385, 8.88, 3.116], [0.0, 4.557, 3.116], [-2.077, 2.96, 3.116], [-8.308, 5.92, 5.193], [-6.231, 7.283, 5.193], [-4.154, 5.92, 5.193], [-2.077, 7.283, 5.193], [-12.462, 5.92, 5.193], [-10.385, 7.283, 5.193], [0.0, 5.92, 5.193], [-2.077, 1.363, 5.193], [-8.315, 4.477, 7.196], [-4.17, 4.57, 7.25], [-8.334, 10.5, 7.264], [0.02, 4.571, 7.294], [-2.087, 3.002, 7.27], [-2.054, 8.866, 7.273], [-10.382, 8.883, 7.258], [-6.283, 8.865, 7.312], [-8.227, 5.871, 9.186], [0.071, 6.027, 9.31], [-8.417, 11.932, 9.284], [-4.236, 5.876, 9.355], [-10.379, 7.166, 9.226], [-2.12, 7.206, 9.293], [-6.252, 7.308, 9.426], [-2.093, 1.566, 9.446], [-4.307, 4.551, 11.456], [-8.552, 10.681, 11.396], [-8.23, 4.742, 11.527], [-10.035, 8.453, 11.438], [0.148, 5.286, 11.806], [-1.851, 8.191, 11.688], [-2.128, 2.379, 12.068], [-6.35, 7.802, 12.091], [-2.205, 5.008, 12.72], [-6.369, 10.423, 12.508], [2.285, 5.784, 13.09], [-6.183, 5.211, 13.152], [-4.045, 8.831, 13.238], [0.236, 3.251, 13.11], [-8.633, 6.666, 12.972], [-0.131, 7.139, 13.436], [-3.909, 6.376, 13.912], [-8.147, 10.818, 14.161], [-10.402, 7.906, 14.142], [-5.682, 3.1, 14.521], [-3.278, 3.311, 15.075], [-8.004, 8.487, 14.996], [-10.069, 5.626, 15.217], [-1.855, 5.799, 15.392], [1.566, 6.84, 15.338], [-7.458, 5.953, 15.32], [-5.558, 9.044, 15.324], [-0.451, 3.812, 15.483], [-0.048, 1.175, 15.276], [2.151, 4.091, 15.488], [-5.093, 5.31, 15.864], [-3.324, 8.097, 15.901], [-4.391, 10.42, 17.156], [-1.574, 2.393, 17.241], [-6.507, 7.484, 17.123], [0.449, 5.546, 17.115], [-10.724, 5.79, 17.543], [-3.611, 3.942, 17.48], [-8.651, 8.885, 17.384], [-1.631, 6.972, 17.588], [-6.109, 3.72, 17.997], [1.327, 2.351, 17.521], [-4.09, 6.814, 18.18], [3.38, 5.487, 17.555], [-8.685, 6.698, 18.88], [-1.662, 4.754, 18.881], [-6.668, 9.614, 18.962], [-3.856, 1.85, 18.913], [-4.228, 9.014, 19.26], [-1.515, 1.076, 19.371], [-6.308, 5.977, 19.187], [0.706, 4.118, 19.197], [-2.138, 7.935, 20.27], [-11.527, 6.513, 19.783], [-4.21, 4.646, 19.963], [-9.435, 9.398, 19.736], [-6.453, 4.915, 21.546], [0.738, 2.905, 21.387], [-4.473, 8.069, 21.741], [2.982, 5.719, 21.462], [-9.136, 4.782, 20.969], [-2.196, 2.813, 20.995], [-7.16, 7.718, 21.018], [0.148, 5.804, 20.953], [-4.631, 3.035, 21.858], [-9.67, 7.275, 21.318], [-2.396, 5.676, 21.236], [-7.432, 10.261, 21.374], [-2.085, 7.408, 23.142], [-11.421, 6.509, 23.24], [-4.104, 5.365, 23.118], [-9.303, 9.212, 22.996], [-3.508, 9.603, 23.333], [-0.994, 1.831, 22.908], [-6.082, 6.837, 23.155], [1.226, 4.807, 23.011], [-3.482, 1.578, 23.545], [-8.578, 6.28, 23.392], [-1.352, 4.433, 23.112], [-6.422, 9.45, 23.494]]}}], "notes_on_the_results": {"notes": ["at electron barriers under 0.17 eV the Fermi level is inside r²SCAN's own conduction band, whose electrons may hold the barrier up", "the calculated gap is 0.2 to 0.4 eV narrower than the measured one"]}, "run_times": ["structure search with the learned potential PET-MAD, 2 runs (201 to 213 atoms): 1,213 to 1,374 s each on 16 vCPUs (AMD EPYC).", "r²SCAN relaxation in our DFT code, 2 runs (201 to 213 atoms): 392 to 586 s each on 60 vCPUs (Intel Xeon).", "r²SCAN single point in our DFT code (213 atoms): 1,398 s on 60 vCPUs (Intel Xeon).", "r²SCAN single point in our DFT code (201 atoms): 160 s on 60 vCPUs (AMD EPYC)."]}